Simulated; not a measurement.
{"formula": "HgGaAlSe2S2", "space_group": "C2", "property": "band gap", "method": {"name": "HSE06, without phonons or spin–orbit coupling, but for the values that name the coupling", "program": "dft", "known_error": "In our tests on 150 semiconductors to which it gave 1 to 4 eV, HSE06 missed the measured gap by 0.3 eV on average, and was up to about 1 eV too narrow in ionic ones."}, "notes": ["The change that spin–orbit coupling makes to the gap is from HSE06 made self-consistent with it."], "structure": {"cell": {"a": 7.913, "b": 10.413, "c": 5.618, "beta": 133.74}, "sites": [["Hg", "2a", 0, 0, 0], ["Ga", "2a", 0, 0.5031, 0], ["Al", "2b", 0, 0.7436, 0.5], ["Se", "4c", 0.2194, 0.358, 0.4617], ["S", "4c", 0.2215, 0.6371, 0.9852]], "relaxed_in": "r²SCAN+rVV10", "starting_structure": "a calculated one from the Open Quantum Materials Database"}, "values": {"band_gap_eV": 2.36, "gap_type": "direct", "valence_top_at": "Γ", "conduction_bottom_at": "Γ", "least_direct_gap_eV": 2.36, "band_gap_with_spin_orbit_eV": 2.31, "least_direct_gap_with_spin_orbit_eV": 2.31}, "ground_state": {"method": "r²SCAN+rVV10", "program": "dft", "energy_above_hull_meV_per_atom": 31, "band_gap_eV": 1.8, "band_gap_with_spin_orbit_eV": 1.76, "magnetic_order": "none"}, "run_times": {"this_property": ["HSE06 single point with band energies (7 atoms, 60 k-points, bands at 5 k-points): 9 s on 16 vCPUs (AMD EPYC).", "HSE06 single point (7 atoms, 3×3×3 k-mesh): 4 s on 16 vCPUs (AMD EPYC).", "HSE06+SOC single point (7 atoms, 3×3×3 k-mesh): 22 s on 16 vCPUs (AMD EPYC).", "Together these used 9.3 vCPU-minutes."]}}